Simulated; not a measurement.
{"formula": "PrCo4B", "space_group": "P6/mmm", "property": "optical response and colour of a metal", "method": {"name": "r²SCAN", "program": "our DFT code", "known_error": "In our tests on 21 metals, its reflectance near 633 nm missed the measured one by 4 percentage points in the median, but by 19 to 28 in copper, TiN and AuAl₂, and in an earlier test by 38 in VN."}, "notes": ["The spectrum is that of independent particles, without local fields or spin–orbit coupling. The free electrons' damping isn't calculated, but taken as 0.1 eV. The transitions between bands are smeared by 0.1 eV, and their lifetimes, which would smooth peaks and dips, are left out.", "A reflectance is a flat surface's at normal incidence, and the colour is that of its mirror reflection in daylight. They and ε are means over polarisations. The film is free-standing and has that mean ε, and the sunlight is AM1.5G. The sphere is far smaller than the wavelength, and a value for a range is a mean over photon energy.", "These are the figures of the magnetic order that is given, and can change much with that order. The plasma energy and colour can be far off if the moments are false. Its magnetic order, with its orbitals, has less symmetry than the structure, and so adds to any difference between polarisations. Domains, or warmth, would average that part out. The 4f electrons of Pr are held in the core, so every transition from or to them is missing.", "The lowest plasmon is taken as the first energy at which ε₁ rises through zero with an ε₂ under 2, or under 5 if that zero is sharp. The strongest peak of energy loss can lie far higher. Over 8 eV ε₁ often grazes zero, so the plasmon can be many eV wide, and another zero could have counted. Its energy hasn't been tested against measurement.", "The remaining notes are on the crystal's structure and ground state.", "Pr is calculated as trivalent, with its 4f electrons held in the core, so their moment and levels are left out. Its PAW file is pslibrary's, regenerated with an added f projector that was set by agreement with VASP.", "r²SCAN puts the magnetic metals Cr, Fe and Co too low in energy beside many of their compounds, so one that has been made can seem unstable, most of all where that element is among its competing phases.", "r²SCAN can give a metal moments that are too large, or that the real one lacks, and can choose the wrong order."], "caution": "The crystal's structure or ground state is in some doubt; see the notes after the results.", "values": {"unscreened_plasma_energy_of_free_electrons_eV": 3.1, "least_unscreened_plasma_energy_over_polarisations_eV": 2.69, "polarisation_of_plasmon_and_onset": "along c", "lowest_plasmon_eV": 14.73, "interband_onset_eV": null, "reflectance_percent": {"450 nm": 54, "550 nm": 57, "633 nm": 58, "650 nm": 59}, "permittivity_at_633_nm": {"ε1": -2.3, "ε2": 23}, "interband_ε2": {"0.5 eV": 86, "0.75 eV": 56, "1 eV": 43, "1.25 eV": 32, "1.5 eV": 31, "2 eV": 23, "3 eV": 16, "5 eV": 7.4}, "plasmonic_quality_−ε1/ε2_at_633_nm": 0.1, "colour_CIELAB": {"L*": 80, "a*": 0, "b*": 3, "C*": 3}, "sunlight_absorbed_by_an_opaque_piece_percent": 39, "daylight_through_a_10_nm_film_percent": 21, "width_of_hyperbolic_range_eV": 0.0, "absorption_of_a_small_sphere_in_water_um2_per_um3": {"400 to 700 nm": 14, "700 to 1350 nm": 4.4}, "mean_interband_ε2_from_800_to_2500_nm": 46}, "structure": {"cell": {"a": 5.135, "c": 6.781}, "sites": [["Pr", "1a", 0, 0, 0], ["Pr", "1b", 0, 0, 0.5], ["Co", "2c", "1/3", "2/3", 0], ["Co", "6i", 0.5, 0, 0.2875], ["B", "2d", "1/3", "2/3", 0.5]], "relaxed_in": "r²SCAN", "starting_structure": "a measured one from the Crystallography Open Database"}, "ground_state": {"method": "r²SCAN", "program": "our DFT code", "energy_above_hull_meV_per_atom": 94, "magnetic_order_without_4f_moments": "ferromagnetic", "kind_of_order_is_decided_in_this_method": false}, "notes_on_the_results": {"notes": ["The free electrons' plasma energy is 3.10 eV (2.7 across c and 3.8 along c). The plasmon is given for light polarised along c, where the crystal conducts best. That polarisation's ε₁ first rises through zero at 1.28 eV, but with an ε₂ of 33 that is too damped to count as a plasmon. The lowest zero that is sharp, or has little loss, is the plasmon at 14.73 eV.", "For light polarised along c, the ε₂ of the transitions between bands is already over 1 at 0.3 eV, the lowest energy that is looked at, so no onset is given. A clear window, in which it stays under 1 just above the plasmon, is looked for only where the plasmon lies under 5 eV.", "At 633 nm, depending on the polarisation, it reflects 57% across c and 60% along c, a contrast of 4 points by the unrounded values.", "The absorption of a small sphere of it in water has no strong, clear peak between 0.5 and 5 eV, but rises to 65 μm² per μm³ by 5 eV. The sphere's plasmon needs ε₁ near −3.5 and a small ε₂.", "From 1.46 eV to 1.74 eV, ε₁ is negative for one polarisation and positive for another, and that is the widest of several such stretches. But to count as hyperbolic it has to be larger in size than ε₂ in both, and no such range is 0.05 eV wide. Within that stretch it comes nearest at 1.64 eV, where ε is 0.49 + 28i across c and −3.3 + 31i along c.", "The remaining notes are on the crystal's structure and ground state.", "The magnetic order is undecided, since no other order was obtained on this structure.", "A distortion to a lower symmetry strains the crystal by up to 1.4% and shifts atoms by up to 0.03 Å, which is averaged out in the structure that is given."]}, "run_times": {"this_property": ["Our DFT code, r²SCAN single point with independent-particle optics (12 atoms, 800 k-points, 100 empty bands, spin-polarised): 32 min on 16 vCPUs (AMD EPYC)."]}}